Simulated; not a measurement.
{"formula": "Pt2Cm2O7", "space_group": "Fd-3m", "property": "relaxed structure and formation energy", "method": {"name": "r²SCAN", "program": "dft", "known_error": "On compounds of Pa to Cm in our tests, with or without rVV10, it missed over 50 measured formation enthalpies by 0.07 to 0.08 eV per atom and 147 volumes by 2.2% on average."}, "notes": ["DFT took every step of the relaxation. No distortion of lower symmetry was looked for, except any that an order of spins or orbitals brings, so the crystal may be unstable against one.", "The values with spin–orbit coupling rest on a further run, with no atom moved and the spins started along c. All the others leave it out. With Pa to Cm we haven't tested the coupling's effect on the formation energy against measurement, and it can differ much between functionals and between programs.", "The hull is built from a list of measured and predicted phases of these elements, in the same method. Most of those were relaxed by a learned potential and then loosely by DFT, which in a few left the potential's cell as it was.", "In our tests the cohesive energies of 22 transition metals missed by 0.4 eV per atom on average, and a compound carries its elements' errors in proportion.", "In our tests the cohesive energies of Th to Cm missed by up to 1 eV per atom.", "The density takes Cm's mass number as 247.", "A label such as O1 counts that element's sites, in the structure's order.", "The formation energy is relative to fcc Pt, antiferromagnetic distorted double hcp Cm and O₂ molecules.", "Our list of phases has no other structure of this formula, so none was compared.", "Nearly all the compounds of Cm from which the hull is built are copies of like elements' compounds, so a missing competing phase is likelier than usual.", "Curium has no stable isotope, so this crystal is radioactive.", "The gap in r²SCAN is typically 20 to 30% too narrow, by our tests.", "With spin–orbit coupling a gap in r²SCAN is usually too narrow, so it needn't be nearer the real one than the gap without.", "r²SCAN can choose the wrong magnetic order, or give one to a crystal that really has none."], "structure": {"origin_choice": 2, "cell": {"a": 10.387}, "sites": [["Pt", "16c", 0, 0, 0], ["Cm", "16d", 0.5, 0.5, 0.5], ["O", "8b", 0.375, 0.375, 0.375], ["O", "48f", 0.335, 0.125, 0.125]], "relaxed_in": "r²SCAN", "before_relaxation": {"source": "a guess, made by putting other elements into another crystal's structure, with its cell estimated from like compounds, by learned potentials and a fit to DFT's volumes", "space_group": "Fd-3m", "origin_choice": 2, "cell": {"a": 10.372}, "sites": [["Pt", "16c", 0, 0, 0], ["Cm", "16d", 0.5, 0.5, 0.5], ["O", "8b", 0.375, 0.375, 0.375], ["O", "48f", 0.3371, 0.125, 0.125]]}}, "values": {"formation_energy_eV_per_atom": -2.058, "energy_above_hull_meV_per_atom": 0, "cohesive_energy_eV_per_atom": 5.59, "band_gap_eV": 1.19, "gap_is_direct": false, "least_direct_gap_eV": 1.5, "density_g_per_cm3": 11.81, "volume_Å3_per_atom": 12.73, "magnetic_order": "antiferromagnetic", "kind_of_order_is_decided_in_this_method": true, "net_moment_μB_per_formula_unit": 0.0, "formation_energy_with_spin_orbit_eV_per_atom": -2.063, "band_gap_with_spin_orbit_eV": 0.93, "dimensions_of_bonding": 3, "is_polar": false, "nearest_neighbours_Å": {"Pt–O": 2.04, "Cm–O": 2.25}, "neighbours": {"Pt": "6 O at 2.04 Å [PtO₆ octahedron, angles 82 to 98°]", "Cm": "8 O (2 at 2.25 and 6 at 2.51 Å)", "O1": "4 Cm at 2.25 Å", "O2": "2 Pt at 2.04 Å (129° apart) and 2 Cm at 2.51 Å"}, "shortest_distances_of_other_pairs_Å": {"Pt–Pt": 3.67, "Pt–Cm": 3.67, "Cm–Cm": 3.67}, "lowest_mixture_of_other_formulas": [{"formula": "Pt2Cm5O12", "space_group": "C2/m", "share_of_atoms": 0.648, "formation_energy_eV_per_atom": -2.6, "structure_is_by_analogy": true}, {"formula": "PtO2", "space_group": "Pnnm", "share_of_atoms": 0.273, "formation_energy_eV_per_atom": -0.625, "structure_is_from": "the Materials Project"}, {"formula": "Pt2CmO4", "space_group": "I4_1/a", "share_of_atoms": 0.08, "formation_energy_eV_per_atom": -1.707, "structure_is_by_analogy": true}], "energy_above_that_mixture_meV_per_atom": -68}, "notes_on_the_results": {"notes": ["Through its 6 O, Pt shares edges with 6 Cm, and corners with 6 Pt (Pt–O–Pt 129°). Through its 8 O, Cm shares edges with 6 Pt and 6 Cm.", "The relaxed crystal is itself among the listed phases, one built by analogy with a form of Sm₂Pt₂O₇.", "The band gap is indirect, from X to Γ. The least direct gap lies at Γ."]}, "run_times": {"relaxation_and_ground_state": ["r²SCAN single point, 5 runs (22 atoms, spin-polarised): from 39 s (3×3×3 k-mesh) to 80 s (4×4×4 k-mesh, light settings) on 4 vCPUs (Intel Xeon), summing to 4.8 min.", "r²SCAN single point, 4 runs (spin-polarised): from 21 s (22 atoms, 6×6×6 k-mesh) to 64 s (44 atoms, 32 k-points, light settings) on 16 vCPUs (Intel Xeon), summing to 3.2 min.", "r²SCAN relaxation (22 atoms, 4×4×4 k-mesh, spin-polarised, 5 steps): 29 s on 16 vCPUs (Intel Xeon).", "r²SCAN single point with band energies, 3 runs (22 atoms, spin-polarised): from 25 s (3×3×3 k-mesh, bands at 12 k-points) to 63 s (5×5×5 k-mesh, bands at 52 k-points) on 16 vCPUs (Intel Xeon), summing to 2.1 min.", "r²SCAN+SOC single point with band energies, 2 runs (22 atoms, 3×3×3 k-mesh): 3.3 min (bands at 12 k-points) and 13 min (with a search for the band edges over many further k-points) on 16 vCPUs (Intel Xeon).", "Together these used 6.3 vCPU-hours."]}}